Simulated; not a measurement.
{"formula": "LaY2AlC", "space_group": "P4/mmm", "property": "electric field gradients and quadrupole couplings", "method": {"name": "r²SCAN", "program": "dft", "known_error": "In our tests on 74 crystals, 83 quadrupole couplings of various elements lay typically 10% from the measured ones, and within 25% four times in five, though small ones can be far off."}, "notes": ["The gradients are for atoms at rest. Vzz is the tensor's principal value of largest size. A coupling is the size of eQVzz/h, for the isotope's tabulated quadrupole moment Q (Stone, IAEA, INDC(NDS)-0833, 2021)."], "caution": "Some of these results are doubtful; see the notes after them.", "values": {"sites": {"La": {"Vzz_1e21_V_per_m2": -28.8, "asymmetry": 0.0, "isotope": "139La", "quadrupole_coupling_size_MHz": 143, "highest_NQR_line_MHz": 30.7}, "Y": {"Vzz_1e21_V_per_m2": -23.1, "asymmetry": 0.07}, "Al": {"Vzz_1e21_V_per_m2": 0.66, "asymmetry": 0.0, "Vzz_axis": "along c", "isotope": "27Al", "quadrupole_coupling_size_MHz": 2.35, "highest_NQR_line_MHz": 0.704}, "C": {"Vzz_1e21_V_per_m2": -0.18, "asymmetry": 0.0}}}, "structure": {"cell": {"a": 4.933, "c": 5.169}, "sites": [["La", "1a", 0, 0, 0], ["Y", "2e", 0, 0.5, 0.5], ["Al", "1c", 0.5, 0.5, 0], ["C", "1b", 0, 0, 0.5]], "relaxed_in": "r²SCAN", "starting_structure": "a calculated one from the Alexandria database"}, "ground_state": {"method": "r²SCAN", "program": "dft", "energy_above_hull_meV_per_atom": 56, "magnetic_order": "none"}, "notes_on_the_results": {"notes": ["By Löwdin's projections, Al's p orbital along the axis of Vzz holds 0.90 electrons, and the two across it 0.88 each on average. These counts move charge from anions to cations, so they compare only between sites with like neighbours, and to about 0.03 electron. In our tests an imbalance of under 0.2 electron followed the gradient poorly.", "At La, Y and C, a coarser mesh of k-points may change the gradient by up to a quarter, or by 0.04 × 10²¹ V/m² where it is small."]}, "run_times": {"this_property": ["r²SCAN single point with electric field gradients, 2 runs (5 atoms): 15 s (1,452 k-points) and 23 s (3,136 k-points) on 4 vCPUs (AMD EPYC).", "r²SCAN single point (5 atoms, 686 k-points): 10 s on 4 vCPUs (AMD EPYC).", "Together these used 3.2 vCPU-minutes."]}}